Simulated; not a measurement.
{"series": "Capture at the levels of Fe_Hf in Hf₀.₅Zr₀.₅O₂ in hafnia's polar orthorhombic form, with Hf and Zr in alternate (001) planes", "what_changes": "the charge", "about": "These values are gathered from the members' own records, and the series may have further members that aren't given here. A pair of members is compared in the methods that have both. The methods disagree on it if two put it in opposite orders, each by more than any stated margin, and it's otherwise too close to tell if one is within that margin. Signs are counted likewise. A percentage is null where the mean size is within the margin. Agreement between methods doesn't show that they're right.", "quantities": [{"quantity": "the level above the valence band, in eV", "methods_and_checks": ["DFT, in supercells of 120 to 224 sites, with the screened hybrid HSE06, r²SCAN with 1/ε∞ of exact exchange (DD-r²SCAN), the middle-range hybrid HISS and plain r²SCAN. Each has its own band edges and its own curves, along the line between the two charges' minima. A small v is a vacancy. HSE06's levels passed their lab check, missing 55 measured ones, mostly in Si, Ge and GaN, by 0.13 eV on average (10% of the gap), while HISS's and r²SCAN's failed it. HSE06's differences within a host missed by 0.14 eV, nearly their own mean size, its only three in oxides were about 0.4 eV too shallow, and no gate oxide or silicon nitride was checked."], "members": [{"member": "(+1/0)", "note": "Its own record has further notes. The search for starts, in HSE06 or r²SCAN, met a state well under its own lowest Fe_Hf(+1), at this charge or another, in which the host had rearranged further or another defect had formed. That state wasn't taken as a start. The search for starts, in HSE06 or r²SCAN, met a state well under its own lowest Fe_Hf(0), at this charge or another, in which the host had rearranged further or another defect had formed. That state wasn't taken as a start.", "HSE06": 0.66, "DD-r²SCAN": 0.85, "HISS": 0.82, "r²SCAN": 0.5}, {"member": "(0/-1)", "note": "Its own record has further notes. The search for starts, in HSE06 or r²SCAN, met a state well under its own lowest Fe_Hf(0), at this charge or another, in which the host had rearranged further or another defect had formed. That state wasn't taken as a start.", "HSE06": 0.86, "DD-r²SCAN": 1.29, "HISS": 1.41, "r²SCAN": 0.22}, {"member": "(-1/-2)", "HSE06": 3.37, "DD-r²SCAN": 3.87, "HISS": 3.65, "r²SCAN": 2.94}], "agreement": {"margin": 0.03, "all methods": {"on_each_member's_sign": {"agree": 3, "disagree": 0}}, "DD-r²SCAN against HSE06": {"on_each_member's_sign": {"agree": 3, "disagree": 0}, "on_each_pair's_order": {"agree": 3, "disagree": 0}, "mean_difference": 0.373, "mean_absolute_difference_as_percent_of_the_mean_size": 22.9, "mean_absolute_difference_in_changes_between_members_as_percent_of_their_mean_size": 11.4}, "HISS against HSE06": {"on_each_member's_sign": {"agree": 3, "disagree": 0}, "on_each_pair's_order": {"agree": 3, "disagree": 0}, "mean_difference": 0.33, "mean_absolute_difference_as_percent_of_the_mean_size": 20.2, "mean_absolute_difference_in_changes_between_members_as_percent_of_their_mean_size": 14.4}, "r²SCAN against HSE06": {"on_each_member's_sign": {"agree": 3, "disagree": 0}, "mean_difference": -0.41, "mean_absolute_difference_as_percent_of_the_mean_size": 25.2, "mean_absolute_difference_in_changes_between_members_as_percent_of_their_mean_size": 17.7}}}, {"quantity": "the mean of the two charges' relaxation energies, in eV", "methods_and_checks": ["DFT, in supercells of 120 to 224 sites, with the screened hybrid HSE06, r²SCAN with 1/ε∞ of exact exchange (DD-r²SCAN), the middle-range hybrid HISS and plain r²SCAN. Each has its own band edges and its own curves, along the line between the two charges' minima. A small v is a vacancy. These missed their lab check: 20 in HSE06, mostly in GaN, were too large by 0.17 eV on average (53% of their mean), as an offset and not a factor, though changes within a host were good to 28%."], "members": [{"member": "(+1/0)", "note": "Its own record has further notes. r²SCAN's rests on an extended curve.", "HSE06": 1.12, "DD-r²SCAN": 1.08, "HISS": 1.24, "r²SCAN": 1.01}, {"member": "(0/-1)", "note": "Its own record has further notes. HSE06's and r²SCAN's rest on an extended curve.", "HSE06": 1.2, "DD-r²SCAN": 1.28, "HISS": 1.44, "r²SCAN": 0.87}, {"member": "(-1/-2)", "HSE06": 0.98, "DD-r²SCAN": 1.01, "HISS": 1.09, "r²SCAN": 0.83}], "agreement": {"margin": 0.03, "all methods": {"on_each_member's_sign": {"agree": 3, "disagree": 0}}, "DD-r²SCAN against HSE06": {"on_each_member's_sign": {"agree": 3, "disagree": 0}, "on_each_pair's_order": {"agree": 3, "disagree": 0}, "mean_difference": 0.0233, "mean_absolute_difference_as_percent_of_the_mean_size": 4.5, "mean_absolute_difference_in_changes_between_members_as_percent_of_their_mean_size": 54.5}, "HISS against HSE06": {"on_each_member's_sign": {"agree": 3, "disagree": 0}, "on_each_pair's_order": {"agree": 3, "disagree": 0}, "mean_difference": 0.157, "mean_absolute_difference_as_percent_of_the_mean_size": 14.2, "mean_absolute_difference_in_changes_between_members_as_percent_of_their_mean_size": 59.1}, "r²SCAN against HSE06": {"on_each_member's_sign": {"agree": 3, "disagree": 0}, "mean_difference": -0.197, "mean_absolute_difference_as_percent_of_the_mean_size": 17.9, "mean_absolute_difference_in_changes_between_members_as_percent_of_their_mean_size": 100.0}}}, {"quantity": "the classical barrier to capturing an electron, in eV, where the level is in the gap and the curves give one under 2.5", "methods_and_checks": ["DFT, in supercells of 120 to 224 sites, with the screened hybrid HSE06, r²SCAN with 1/ε∞ of exact exchange (DD-r²SCAN), the middle-range hybrid HISS and plain r²SCAN. Each has its own band edges and its own curves, along the line between the two charges' minima. A small v is a vacancy. These missed their lab check: half of 16 in HSE06 were 0.12 to 2.3 eV where the measured activation energy is under 0.09, so a high one doesn't show that the real capture is slow."], "members": [{"member": "(+1/0)", "note": "Its own record has further notes."}, {"member": "(0/-1)", "note": "Its own record has further notes. HSE06's is over 2.5. r²SCAN's rests on an extended curve."}, {"member": "(-1/-2)", "note": "HSE06's and DD-r²SCAN's rest on an extended curve."}]}, {"quantity": "the classical barrier to capturing a hole, in eV, where the level is in the gap and the curves give one under 2.5", "methods_and_checks": ["DFT, in supercells of 120 to 224 sites, with the screened hybrid HSE06, r²SCAN with 1/ε∞ of exact exchange (DD-r²SCAN), the middle-range hybrid HISS and plain r²SCAN. Each has its own band edges and its own curves, along the line between the two charges' minima. A small v is a vacancy. These missed their lab check: half of 16 in HSE06 were 0.12 to 2.3 eV where the measured activation energy is under 0.09, so a high one doesn't show that the real capture is slow."], "members": [{"member": "(+1/0)", "note": "Its own record has further notes. r²SCAN's rests on an extended curve.", "HSE06": 0.03, "DD-r²SCAN": 0.0, "HISS": 0.02, "r²SCAN": 0.05}, {"member": "(0/-1)", "note": "Its own record has further notes. HSE06's, DD-r²SCAN's and r²SCAN's rest on an extended curve.", "HSE06": 0.02, "DD-r²SCAN": 0.0, "HISS": 0.0}, {"member": "(-1/-2)"}]}]}